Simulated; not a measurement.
{"formula": "Ti8PtSn2", "space_group": "C2/m", "property": "relaxed structure and formation energy", "method": {"name": "r²SCAN", "program": "dft", "known_error": "On alloys and other crystals with few anions or none in our tests, it missed measured formation enthalpies by 0.05 eV per atom and volumes by 1.5% on average. Its competing phases and elements may have used any of our builds. Put on one zero, their energies agreed within 0.13 meV per atom in nine of ten, but about one magnetic run in fifty ended in another state."}, "notes": ["A learned potential took the relaxation's first steps, and DFT finished it. No distortion of lower symmetry was looked for, except any that an order of spins or orbitals brings, so the crystal may be unstable against one.", "The values with spin–orbit coupling rest on a further run, with no atom moved and the spins started along c. All the others leave it out.", "The hull is built from a list of measured and predicted phases of these elements, in the same method. Most of those were relaxed by a learned potential and then loosely by DFT, which in a few left the potential's cell as it was.", "In our tests the cohesive energies of 22 transition metals missed by 0.4 eV per atom on average, and a compound carries its elements' errors in proportion.", "The states at the Fermi level are averaged over about 0.1 eV.", "A label such as Ti1 counts that element's sites, in the structure's order.", "The formation energy is relative to ω-Ti (lower in r²SCAN than its usual form), fcc Pt and grey Sn.", "Our list of phases has no other structure of this formula, so none was compared.", "r²SCAN puts grey tin, the reference for Sn, about 0.1 eV per atom too far below white tin, the metal (against the real difference in Mehl et al., arXiv:2010.07168). So a metal's formation energy can be about 0.1 eV too high for each Sn atom, as our fit to measured intermetallics also finds, with a wide scatter. That changes its energy above the hull only where elemental Sn is a competing phase.", "r²SCAN can give a metal moments that are too large, or that the real one lacks, and can choose the wrong order."], "structure": {"cell": {"a": 15.506, "b": 4.704, "c": 5.328, "beta": 94.32}, "sites": [["Ti", "4i", 0.086, 0, 0.5534], ["Ti", "4i", 0.1613, 0, 0.1104], ["Ti", "4i", 0.2665, 0, 0.6631], ["Ti", "4i", 0.4568, 0, 0.7265], ["Pt", "2a", 0, 0, 0], ["Sn", "4i", 0.3478, 0, 0.1999]], "relaxed_in": "r²SCAN", "before_relaxation": {"source": "a calculated one from the Alexandria database", "space_group": "C2/m", "cell": {"a": 15.439, "b": 4.747, "c": 5.281, "beta": 94.24}, "sites": [["Ti", "4i", 0.0833, 0, 0.5602], ["Ti", "4i", 0.1627, 0, 0.1161], ["Ti", "4i", 0.2643, 0, 0.6577], ["Ti", "4i", 0.4546, 0, 0.7261], ["Pt", "2a", 0, 0, 0], ["Sn", "4i", 0.3483, 0, 0.1966]]}}, "values": {"formation_energy_eV_per_atom": -0.395, "energy_above_hull_meV_per_atom": 87, "cohesive_energy_eV_per_atom": 4.91, "band_gap_eV": 0.0, "states_at_fermi_level_per_eV_per_atom": 0.88, "unenhanced_sommerfeld_coefficient_mJ_per_K2_per_mol_of_atoms": 2.07, "density_g_per_cm3": 6.99, "volume_Å3_per_atom": 17.61, "magnetic_order": "antiferromagnetic", "kind_of_order_is_decided_in_this_method": true, "net_moment_μB_per_formula_unit": 0.0, "formation_energy_with_spin_orbit_eV_per_atom": -0.395, "band_gap_with_spin_orbit_eV": 0.0, "states_at_fermi_level_with_spin_orbit_per_eV_per_atom": 0.85, "dimensions_of_bonding": 3, "is_polar": false, "nearest_neighbours_Å": {"Ti–Pt": 2.53, "Ti–Ti": 2.68, "Ti–Sn": 2.85}, "neighbours": {"Ti1": "8 Ti at 2.68 to 3.27 Å, 2 Pt at 2.81 and 3.14 Å and 2 Sn at 2.85 Å", "Ti2": "1 Pt at 2.53 Å, 8 Ti at 2.71 to 3.26 Å and 3 Sn (2 at 2.87 and 1 at 2.89 Å) [distorted anticuboctahedron]", "Ti3": "8 Ti at 2.82 to 3.26 Å and 4 Sn (1 at 2.85, 1 at 3.04 and 2 at 3.07 Å)", "Ti4": "2 Pt at 2.82 Å, 9 Ti at 2.84 to 3.27 Å and 3 Sn (1 at 3.03, 1 at 3.14 and 1 at 3.16 Å)", "Pt": "10 Ti at 2.53 to 3.14 Å", "Sn": "12 Ti at 2.85 to 3.16 Å"}, "shortest_distances_of_other_pairs_Å": {"Pt–Sn": 3.55}, "lowest_mixture_of_other_formulas": [{"formula": "Ti3Pt", "space_group": "Pm-3n", "share_of_atoms": 0.364, "formation_energy_eV_per_atom": -0.694, "structure_is_from": "the Materials Project"}, {"formula": "Ti3Sn", "space_group": "Pm-3n", "share_of_atoms": 0.364, "formation_energy_eV_per_atom": -0.344, "structure_is_by_analogy": true}, {"formula": "Ti2Sn", "space_group": "P6_3/mmc", "share_of_atoms": 0.273, "formation_energy_eV_per_atom": -0.382, "structure_is_from": "the Materials Project"}], "energy_above_that_mixture_meV_per_atom": 87}, "run_times": {"relaxation_and_ground_state": ["The learned potential PET-MAD, first guess at the structure, which DFT may not use (11 atoms): 16 s on 4 vCPUs (Intel Xeon).", "r²SCAN single point, 2 runs (11 atoms): 15 s (240 k-points, light settings) and 49 s (60 k-points, spin-polarised) on 4 vCPUs (Intel Xeon).", "r²SCAN single point, 50 runs (spin-polarised): from 14 s (11 atoms, 240 k-points, light settings) to 3.0 min (22 atoms, 144 k-points, light settings) on 16 vCPUs, summing to 36 min.", "r²SCAN relaxation, 3 runs (spin-polarised, 8 steps): from 55 s (11 atoms, 192 k-points) to 58 s (22 atoms, 96 k-points) on 16 vCPUs (AMD EPYC), summing to 2.8 min.", "r²SCAN single point (22 atoms, 120 k-points, spin-polarised, light settings): 88 s on 16 vCPUs (AMD EPYC).", "r²SCAN single point with band energies (11 atoms, 480 k-points, bands at 356 k-points, spin-polarised): 70 s on 16 vCPUs (AMD EPYC).", "r²SCAN single point with density of states (11 atoms, 100 k-points, 800-point k-mesh for the density of states, spin-polarised): 28 s on 16 vCPUs (AMD EPYC).", "r²SCAN+SOC single point with density of states (11 atoms, 100 k-points, 800-point k-mesh for the density of states): 91 s on 16 vCPUs (AMD EPYC).", "Together these used 12 vCPU-hours."]}}